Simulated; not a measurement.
{"formula": "NaMn2MoF8", "space_group": "Cmmm", "property": "magnetic ground state among collinear orders", "method": {"name": "r²SCAN+U (U = 1.7 eV on Mn and 2.7 eV on Mo)", "program": "dft", "known_error": "On oxides and halides with a U in our tests, it told rightly whether a magnet has a net moment or is an antiferromagnet in 158 of 184, missed measured ordered moments by 0.3 μB on average, and gave an order to 10 of 11 that really have none. Its competing phases and elements may have used any of our builds. Put on one zero, their energies agreed within 0.13 meV per atom in nine of ten, but about one magnetic run in fifty ended in another state."}, "notes": ["The moments are spins alone, and a site's is that within a sphere whose radius is about 0.4 of its atom's shortest bond. That holds only a third to three quarters of a 4d or 5d ion's spin.", "A label such as F1 counts that element's sites, in the structure's order.", "The gap in r²SCAN+U may be too narrow, but a U on Mo or W can also open a gap in a crystal that is really a metal."], "caution": "Some of these results are doubtful; see the notes after them.", "values": {"magnetic_order": "ferrimagnetic", "kind_of_order_is_decided_in_this_method": true, "net_moment_μB_per_formula_unit": 7.0, "magnetisation_T": 0.5, "site_moments_μB": {"Mn": 4.23, "Mo": -1.74, "F1": 0.07}, "list_of_orders": [{"order": "the ground state's order (spins opposed in none of the Mn–Mn pairs at 3.24 Å, none at 3.48 Å, all of the Mn–Mo pairs at 3.89 Å and none of the Mn–Mn pairs at 4.93 Å)", "energy_meV_per_magnetic_atom": -5.9}, {"order": "spins opposed in all of the Mn–Mn pairs at 3.24 Å, none at 3.48 Å, all of the Mn–Mo pairs at 3.89 Å and none of the Mn–Mn pairs at 4.93 Å", "energy_meV_per_magnetic_atom": -4.7}, {"order": "spins opposed in none of the Mn–Mn pairs at 3.24 Å, none at 3.48 Å, half of the Mn–Mo pairs at 3.89 Å and all of the Mn–Mn pairs at 4.93 Å", "energy_meV_per_magnetic_atom": -4.2}, {"order": "parallel spins", "energy_meV_per_magnetic_atom": 0}]}, "structure": {"cell": {"a": 6.963, "b": 6.97, "c": 6.714}, "sites": [["Na", "2a", 0, 0, 0], ["Mn", "4l", 0, 0.5, 0.241], ["Mo", "2d", 0, 0, 0.5], ["F", "4g", 0.313, 0, 0], ["F", "4h", 0.301, 0, 0.5], ["F", "8n", 0, 0.1998, 0.2736]], "relaxed_in": "r²SCAN+U (U = 1.7 eV on Mn and 2.7 eV on Mo)", "starting_structure": "a calculated one from the Alexandria database"}, "ground_state": {"method": "r²SCAN+U", "program": "dft", "energy_above_hull_meV_per_atom": 4}, "notes_on_the_results": {"notes": ["By their coarse meshes of k-points, the list's energies can be several meV off.", "Spins are parallel out to 3.48 Å, and opposed in all of the Mn–Mo pairs at 3.89 Å and in none of the Mn–Mn pairs at 4.93 Å.", "This is the lowest state found from 14 collinear starts. The list's distances and energies, per Mn or Mo atom, are from rougher runs with fewer k-points, on the structure relaxed from parallel spins. With the full k-points, and relaxed only where that promised a gain, this state lies 6.0 meV per Mn or Mo atom below parallel spins. Relaxing this order promised next to no gain, so its structure is the one to which the parallel start relaxed. In rougher runs, whose k-points may differ, another magnetic order lies only 1.3 meV per Mn or Mo atom above the one that is given, and has a gap in r²SCAN+U that is about 0.3 eV wider. The list leaves out further states, from −3.0 up."]}}